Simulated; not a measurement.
{"subject": "GaN with Hg on 1.39% of the Ga sites (6.1×10²⁰ cm⁻³)", "series": ["Dopants on 1.39% of the Ga sites of GaN (6.1×10²⁰ cm⁻³)", "Hg on Ga in GaN"], "host": {"name": "GaN", "space_group": "P6_3mc", "conventional_vectors_ang": {"a": [1.592, 2.757, 0.0], "b": [1.592, -2.757, 0.0], "c": [0.0, 0.0, -5.184]}, "about": "Its lattice was relaxed beforehand in our DFT code, with r²SCAN.", "conduction_edge_at": "Γ", "valence_edge_at": "Γ"}, "cell": {"about": "One neutral dopant in a periodic cell with the undoped lattice, so the dopants form an ordered array, all of them substitutional, with no pairs, clusters or compensating defects. It doesn't show whether so much can be dissolved, or how much of it would be active in a real sample. In particular, one neutral dopant can't form a negative DX centre by taking another's electron.", "formula": "Ga71N72Hg", "nearest_dopants_apart_ang": 11.0, "vectors_ang": [[0.0, 11.029, 0.0], [-9.552, 5.515, 0.0], [0.0, 0.0, 15.553]]}, "structure": {"method": "r²SCAN in VASP 6.6.1 (our patched build), on a k-mesh of 3×3×3, through Γ, with our own optimiser. PBEsol first relaxed 6 starts with no symmetry in a cell of 72 atoms: the dopant on its site, with its neighbours moved out or in, with a bond broken in either of two ways, and shaken. r²SCAN then relaxed the lowest few there, each with the symmetry that it nearly had, and the best once more with no symmetry and a bond stretched. The lowest, and up to three others that might be lower at this concentration, were then relaxed in this cell. A form with less symmetry is taken only if it's lower by about 0.03 eV. In r²SCAN, a dopant whose valence differs from the replaced atom's began with a moment, and unless one is given lost it, or was lower without it. A hybrid's own relaxation, which wasn't run, might trap a carrier that this leaves free.", "site": "Ga site, beside 4 N", "point_group": "3m", "keeps_the_site's_symmetry": true, "dopant's_move_ang": 0.06, "bonds_ang": ["N 2.183", "N 2.221", "N 2.221", "N 2.221"], "moment_bohr_magnetons": 0.98, "the_replaced_atom's_bonds_ang": ["N 1.946", "N 1.946", "N 1.946", "N 1.954"], "atoms_near_the_dopant_ang": ["Hg 0.000 0.000 0.000", "N 0.000 0.000 2.183", "N -1.794 -1.035 -0.801", "N 1.793 -1.035 -0.801", "N 0.000 2.071 -0.801", "Ga 0.000 1.866 2.583", "Ga -1.616 -0.933 2.583", "Ga 1.616 -0.933 2.583", "Ga -1.607 2.787 -0.061", "Ga 3.217 -0.002 -0.061", "Ga 1.607 2.787 -0.061", "Ga -1.610 -2.786 -0.061", "Ga -3.218 -0.002 -0.061", "Ga 1.610 -2.786 -0.061", "Ga 0.000 1.864 -2.701", "Ga -1.614 -0.932 -2.701", "Ga 1.614 -0.932 -2.701", "N 0.000 0.000 -3.294", "N -1.589 2.761 1.893", "N 3.186 -0.004 1.893", "N 1.589 2.761 1.893", "N -1.596 -2.757 1.893", "N -3.186 -0.004 1.893", "N 1.596 -2.757 1.893", "N 3.179 1.836 -0.705", "N 0.000 -3.671 -0.705", "N -3.179 1.836 -0.705"]}, "lattice_strain": {"method": "r²SCAN in VASP 6.6.1 (our patched build): the doped cell's stress, less the undoped cell's and corrected for the plane waves' cutoff and the forces left on its atoms, over the host's stiffness. This is the strain that would free the cell, to first order, averaged over the dopant's orientations. It includes the free carriers' own effect. The bands below are at the undoped lattice, and the gap's further change is the undoped host's under this strain, in r²SCAN.", "known_error": "Against measured lattices, for 17 dopants in Si, Ge, diamond, GaAs, GaSb and two oxides, the median error in the strain over the dopants' density was 0.25 Å³, or 9%, with every sign right, which passed our check. In those oxides, Nb's in SrTiO₃ was 1% too large, and Sn's in In₂O₃ 37% too small. It has no layered host.", "mean_linear_strain_percent": 0.198, "by_axis_percent": {"across c": 0.155, "along c": 0.285}, "linear_strain_over_the_dopants'_density_ang3": 3.25, "gap's_further_change_eV": -0.046}, "bands": {"method": "Each method is a self-consistent run in VASP 6.6.1 (our patched build) on the structure above, with a Gaussian smearing of 0.08 eV and no spin–orbit coupling. Our own script unfolds its orbitals by projecting them on the host's Bloch states. A doped cell's band edge is where most of the weight of the host's edge state has gone, so the dopant's own states may lie in the gap beyond it. Where the dopant splits degenerate states, an edge or valley is the mean of those that fold onto one k-point of the cell. Changes are from the same cell with no dopant, and an edge's own shift is against the mean potential at the cores of the host's atoms beyond the dopant's neighbours. A share on an atom is that of the weight within all the atoms' spheres. Carriers count as free where over half of their orbital (or 35%, if that gives a whole number of them) lies on the host's few states nearest the edge, or nearly all on its nearest dozen, and the edge itself holds some. Two filled orbitals that share one such state evenly count as one. The plane waves reach 430 eV, with the PAW files Ga_d_GW, Hg and N_GW. Levels are from the doped cell's valence edge, and their ranges are over the k-points that were run. The dopant's own are the states with over a quarter of their weight on it, within the energies that were looked at. For these levels, an edge that isn't well defined is taken as the undoped cell's, aligned by the potential at the cores, or, in a cell with no free carriers or partly filled band, as its lowest empty level, if that is higher.", "known_error": "Which of a dopant's carriers are bound, and its own levels, weren't checked against measurements, and one dopant in a cell can't be a mixture of charge states. Mo on 6.25% of In₂O₃'s In sites has no free electrons here in HSE06, though measured Mo-doped films have 2 to 5×10²⁰ cm⁻³. In our tests on F in ZnO and Al in Si, a cutoff of 620 eV with finer grids moved the meta-GGAs' change of gap, Fermi level and mass by at most 1%. For Al in 54 atoms of Si, a finer k-mesh moved HSE06's by 3%, 1% and under 1%. The array's shape matters. For 147 dopants in two shapes of cell, scaled to one concentration, r²SCAN's change of gap differed by a median of 0.012 eV (28% of it), and for one in ten by over 0.04 eV, or more than its own size. ", "r²SCAN, a meta-GGA": {"k_mesh": "3×3×3, through Γ", "spin": "It was started with a moment, and the array's moments are all parallel. An edge's level is the two spins' mean.", "outcome": "The dopant mixes so strongly with the host's valence band that its holes are neither clearly free nor clearly bound, so they are given no number, Fermi level or mass.", "moment_bohr_magnetons": {"cell": 0.98, "in_the_dopant's_sphere": 0.07, "in_its_neighbours'": 0.4}, "undoped_gap_eV": 2.326, "conduction_edge": {"shift_eV": -0.012, "weight_kept_percent": 99, "on_the_dopant_percent": 1.2, "minority_spin_over_majority_eV": 0.016}, "valence_edge": {"note": "It isn't well defined, since the dopant spreads its weight over levels that lie well apart.", "split_in_the_minority_spin_between": [{"shift_eV": -0.098, "weight_percent": 53}, {"shift_eV": 0.232, "weight_percent": 41}]}, "impurity_bands_in_the_gap": [{"spin": "minority", "mean_eV": 0.14, "range_eV": [0.06, 0.23], "filled_percent": 51, "on_the_dopant_percent": 13, "on_its_neighbours_percent": 38, "can_hold_electrons": 2}], "energies_looked_at_eV": [-1.2, 5.8]}, "TASK, a meta-GGA made for band gaps": {"k_mesh": "3×3×3, through Γ", "spin": "It was started with a moment, and the array's moments are all parallel. An edge's level is the two spins' mean.", "outcome": "The dopant mixes so strongly with the host's valence band that its holes are neither clearly free nor clearly bound, so they are given no number, Fermi level or mass.", "moment_bohr_magnetons": {"cell": 0.98, "in_the_dopant's_sphere": 0.07, "in_its_neighbours'": 0.43}, "undoped_gap_eV": 2.982, "conduction_edge": {"shift_eV": -0.027, "weight_kept_percent": 99, "on_the_dopant_percent": 1.8, "minority_spin_over_majority_eV": 0.018}, "valence_edge": {"note": "It isn't well defined, since the dopant spreads its weight over levels that lie well apart.", "split_in_the_minority_spin_between": [{"shift_eV": -0.102, "weight_percent": 53}, {"shift_eV": 0.244, "weight_percent": 42}]}, "impurity_bands_in_the_gap": [{"spin": "minority", "mean_eV": 0.15, "range_eV": [0.07, 0.24], "filled_percent": 52, "on_the_dopant_percent": 13, "on_its_neighbours_percent": 37, "can_hold_electrons": 2}], "energies_looked_at_eV": [-1.1, 6.5]}, "LAK, a meta-GGA made for gaps and bonding": {"k_mesh": "3×3×3, through Γ", "spin": "It was started with a moment, and the array's moments are all parallel. An edge's level is the two spins' mean.", "outcome": "The dopant mixes so strongly with the host's valence band that its holes are neither clearly free nor clearly bound, so they are given no number, Fermi level or mass.", "moment_bohr_magnetons": {"cell": 0.99, "in_the_dopant's_sphere": 0.07, "in_its_neighbours'": 0.43}, "undoped_gap_eV": 2.699, "conduction_edge": {"shift_eV": -0.02, "weight_kept_percent": 99, "on_the_dopant_percent": 1.6, "minority_spin_over_majority_eV": 0.019}, "valence_edge": {"note": "It isn't well defined, since the dopant spreads its weight over levels that lie well apart.", "split_in_the_minority_spin_between": [{"shift_eV": -0.089, "weight_percent": 57}, {"shift_eV": 0.258, "weight_percent": 37}]}, "impurity_bands_in_the_gap": [{"spin": "minority", "mean_eV": 0.17, "range_eV": [0.09, 0.26], "filled_percent": 51, "on_the_dopant_percent": 15, "on_its_neighbours_percent": 40, "can_hold_electrons": 2}], "energies_looked_at_eV": [-1.1, 6.2]}, "no_result": {"HSE06": "It wasn't run in this cell."}}, "run_times": ["PBEsol relaxation of a doped cell in VASP, 6 runs (72 atoms): 206 to 379 s each on 8 vCPUs (AMD EPYC).", "r²SCAN relaxation of a doped cell in VASP, 3 runs (72 to 144 atoms): 1,915 to 11,234 s each on 32 vCPUs (AMD EPYC, Intel Xeon).", "r²SCAN bands of the doped cell in VASP (144 atoms): 5,934 s on 32 vCPUs (AMD EPYC).", "r²SCAN bands of the undoped cell in VASP (144 atoms): 2,187 s on 32 vCPUs (Intel Xeon).", "TASK bands of the doped cell in VASP (144 atoms): 9,797 s on 32 vCPUs (AMD EPYC).", "TASK bands of the undoped cell in VASP (144 atoms): 3,183 s on 32 vCPUs (Intel Xeon).", "LAK bands of the doped cell in VASP (144 atoms): 5,958 s on 32 vCPUs (AMD EPYC).", "LAK bands of the undoped cell in VASP (144 atoms): 2,395 s on 32 vCPUs (AMD EPYC).", "r²SCAN stress of the doped cell in VASP (144 atoms): 9,986 s on 32 vCPUs (AMD EPYC).", "r²SCAN stress of the undoped cell in VASP (144 atoms): 1,853 s on 32 vCPUs (AMD EPYC)."]}